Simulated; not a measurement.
{"formula": "ZnSiN2", "space_group": "I-42d", "property": "large polarons", "method": {"name": "r²SCAN, by Fröhlich's model and Feynman's solution of it, from the band masses, the Born charges and the vibrations at Γ", "program": "dft", "known_error": "In our tests on six simple semiconductors and halides, the electrons' coupling lay within 20% of the value that follows from measurements in five (listed by Devreese, arXiv:cond-mat/0004497) and was half of it in CuCl (whose measured phonon we took from memory), and holes, edges of d or f bands and compounds of Pb, Bi or Po weren't tested."}, "notes": ["Masses are in electron masses, at the polar phonons' energy from each band edge, and α is the Fröhlich coupling. The model leaves out short-range forces, which can trap a carrier whatever its α.", "Here k is in the reciprocal vectors of the cell that is given.", "The remaining notes are on the crystal's structure and ground state.", "The gap in r²SCAN is typically 20 to 30% too narrow, by our tests."], "values": {"electron_frohlich_coupling": 0.703, "electron_polaron_binding_meV": 67, "electron_polaron_mass_m_e": 0.4, "hole_frohlich_coupling": 1.4, "hole_polaron_binding_meV": 134, "hole_polaron_mass_m_e": 2.1, "mean_longitudinal_polar_phonon_meV": 94}, "structure": {"cell": {"a": 4.441, "c": 8.299}, "sites": [["Zn", "4a", 0, 0, 0], ["Si", "4b", 0, 0, 0.5], ["N", "8d", 0.3062, 0.25, 0.125]], "relaxed_in": "r²SCAN", "starting_structure": "a calculated one from the Alexandria database"}, "ground_state": {"method": "r²SCAN", "program": "dft", "energy_above_hull_meV_per_atom": 7, "magnetic_order": "none"}, "notes_on_the_results": {"notes": ["ε∞ is 4.85 and ε₀ is 9.23, and 1/ε∞ − 1/ε₀, as a mean over directions, is 0.0978. The longitudinal polar modes that screen most lie between 38 and 125 meV. One mean stands for them only roughly.", "Electrons, at Γ: the conductivity mass is 0.35, and α uses ⟨√m⟩² = 0.34. Summed over the polar modes, α is 0.70, and with a mean phonon of 94 meV the length √(ħ/2mω) is 10.9 Å. The polaron is bound by 66.7 meV, and its mass is 0.40.", "Holes, at a point near k = (0.61, 0, 0): the conductivity mass is 1.6, and α uses ⟨√m⟩² = 1.3. Summed over the polar modes, α is 1.40, and with a mean phonon of 94 meV the length √(ħ/2mω) is 5.5 Å. That is only a few atomic spacings, so the model's values are rough. The polaron is bound by 134 meV, and its mass is 2.1.", "Each band within 0.12 eV of an edge is calculated out to 0.4 Å⁻¹ from it, and interpolated smoothly between the calculated directions. The conductivity mass is from the carriers' mean squared speed in those bands, by Boltzmann's weights. Their kT is set to two fifths of the phonons' energy, so that a parabolic band's current would be carried at that energy.", "For the coupling and the range of masses, a band is taken as a parabola in each direction, which understates α and the polaron's mass where it flattens further out. Where it doesn't reach the phonons' energy, the parabola is fitted where it comes nearest to that, and is rough. In the coupling, a split-off band counts by its Boltzmann factor at 300 K, or is left out if it's over 0.04 eV away and flat in some direction. A polaron's mass is the conductivity mass times the factor that Feynman's whole solution gives for the ellipsoid that best fits its band.", "The remaining notes are on the crystal's structure and ground state.", "The crystal lies 7 meV per atom above another structure of this formula, one from the Materials Project in space group Pna2_1."]}, "run_times": {"this_property": ["r²SCAN DFPT Γ-point phonons, permittivity and Born charges with their ground state (8 atoms, 5×5×5 k-mesh, further k-points of its own for the field's response): 27 s on 4 vCPUs (AMD EPYC).", "r²SCAN single point with band energies, 4 runs (8 atoms, 5×5×5 k-mesh): from 5 s (bands at 1 k-point) to 15 s (bands at 98 k-points) on 4 vCPUs (AMD EPYC), summing to 41 s.", "Together these used 4.5 vCPU-minutes."]}}